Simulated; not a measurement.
{"series": "Permittivity and gap: perovskite SrMO₃ with 1 Ga for M and 1 interstitial H in 8 formula units, in the lowest arrangement found, stress-free", "what_changes": "M", "about": "These values are gathered from the members' own records, and the series may have further members that aren't given here. A pair of members is compared in the methods that have both. The methods disagree on it if two put it in opposite orders, each by more than any stated margin, and it's otherwise too close to tell if one is within that margin. Signs are counted likewise. A percentage is null where the mean size is within the margin. Agreement between methods doesn't show that they're right.", "quantities": [{"quantity": "1000 over the mean static permittivity"}, {"quantity": "the permittivity between fields of ±1 MV/cm along the most polarisable axis", "methods_and_checks": [{"for": ["Hf", "Zr"], "about": "DFT in VASP at 0 K, in small ordered cells, from structures that the learned potential PET-MAD proposed. Each functional has its own relaxations. For such cells it has no check against measurements. A doped cell is one arrangement in one shape of cell, either of which can decide the sign of a change."}, {"for": ["Ti"], "about": "DFT in VASP at 0 K, in small ordered cells, from structures that the learned potential PET-MAD proposed. Each functional has its own relaxations. Of the checks against measurements that bear on such cells, r²SCAN+rVV10 passed none and missed 1, as the members' records say. A doped cell is one arrangement in one shape of cell, either of which can decide the sign of a change."}], "agreement": {"margin": 4.2, "all methods": {"on_each_pair's_order": {"agree": 3, "disagree": 0}}}}, {"quantity": "the gap, in eV", "methods_and_checks": ["DFT in VASP at 0 K, in small ordered cells, from structures that the learned potential PET-MAD proposed. Each functional has its own relaxations, but for the hybrids and any G₀W₀, which are on the r²SCAN+rVV10 structures. Of the checks against measurements that bear on such cells, HSE06 passed 1 and missed none, as the members' records say. A doped cell is one arrangement in one shape of cell, either of which can decide the sign of a change."], "agreement": {"margin": 0.02, "all methods": {"on_each_pair's_order": {"agree": 3, "disagree": 0}}}}]}